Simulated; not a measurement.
{"formula": "RbAgZnSe2", "space_group": "Cmme", "property": "spin–orbit splittings at the band edges", "method": {"name": "r²SCAN with spin–orbit coupling", "program": "dft", "known_error": "In our tests on 11 semiconductors with no atom heavier than tellurium, r²SCAN's split-off energies were typically 5% under the measured ones (in Carrier and Wei, arXiv:cond-mat/0403409), while its gaps are usually too narrow, and its spin splittings have had only one test against measurement (Sakano et al., arXiv:1205.3005)."}, "notes": ["The bands, and so the gap, were made self-consistent with spin–orbit coupling, with no atom moved.", "The crystal has an inversion, which with time reversal keeps every level twofold, so no band's spins are split.", "The remaining notes are on the crystal's structure and ground state.", "r²SCAN+rVV10 puts Cu's and Ag's filled d levels too high, so such a compound's gap is typically 0.6 to 1.1 eV too narrow, and can close."], "values": {"r²SCAN_gap_without_the_coupling_eV": 2.03, "r²SCAN_gap_with_the_coupling_eV": 2.03, "valence_top_at": "Γ", "conduction_bottom_at": "Γ", "valence_spin_splitting_meV": 0, "valence_spin_splitting_coefficient_α_eV_Å": 0, "conduction_spin_splitting_meV": 0, "conduction_spin_splitting_coefficient_α_eV_Å": 0}, "structure": {"cell": {"a": 5.973, "b": 13.817, "c": 6.534}, "sites": [["Rb", "4g", 0, 0.25, 0.2438], ["Ag", "4c", 0, 0, 0], ["Zn", "4b", 0.25, 0, 0.5], ["Se", "8m", 0, 0.1093, 0.6998]], "relaxed_in": "r²SCAN+rVV10", "starting_structure": "a calculated one from the Alexandria database"}, "ground_state": {"method": "r²SCAN+rVV10", "program": "dft", "energy_above_hull_meV_per_atom": 28, "magnetic_order": "none"}, "notes_on_the_results": {"notes": ["Without the coupling, neither edge is a threefold level that lies clear of the other bands, so no split-off energy is given."]}, "run_times": {"this_property": ["r²SCAN single point, 2 runs (10 atoms): 8 s (36 k-points) and 19 s (160 k-points) on 4 vCPUs (Intel Xeon).", "r²SCAN single point with band energies, 2 runs (10 atoms, 36 k-points): 8 s (bands at 4 k-points) and 24 s (bands at 63 k-points) on 4 vCPUs (Intel Xeon).", "r²SCAN+SOC single point with band energies (10 atoms, 36 k-points, with a search for the band edges over many further k-points): 7 s on 16 vCPUs (AMD EPYC).", "Together these used 5.8 vCPU-minutes."]}}